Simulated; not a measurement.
{"property": "formation energy and charge levels of a defect in a 2D semiconductor or insulator", "host": "monolayer InSe (GaSe type)", "formula": "InSe", "defect": "the atoms of NH on a site of Se", "symbol": "NH_Se", "series": ["Groups on a site of Se, in monolayer InSe, with what is put in changing", "Monolayers with NH on the site of an anion, with the host changing"], "method": "Plane-wave PAW DFT in our DFT code, on a free-standing monolayer that repeats only in its plane, with no symmetry and no vibrations. r²SCAN+rVV10 made 86 rough relaxations in a cell of 36 sites at one k-point, from different sites, remade bonds, random moves and net spins, and from the lowest neutral shapes among 120 relaxations in the learned potential PET-MAD and in another. r²SCAN+rVV10 relaxed the lowest few at each charge in the main cell of 144 sites at Γ, and HSE06, which has no dispersion here, relaxed the lowest few of those, and each charge's shape at the next. r²SCAN+rVV10 also tried HSE06's lowest. rev-vdW-DF2 relaxed only r²SCAN+rVV10's lowest, or failing that HSE06's. Each of these three functionals has its own lattice, which is held. Forces were brought under 0.025 eV/Å. The charges from −2 to +2 were tried. The screened hybrid is a single point on HSE06's structure. It is r²SCAN with a share of exact exchange that follows the sheet's calculated screening, from 14% at short range to 100% at long range. Spin–orbit coupling is only in the values that name it, which are single points with any moment along the normal. Each listed charge's lowest state in the main cell was tested by our DFT code's search for lower electronic states. A charged cell is corrected to a lone defect by our own form of the dielectric-slab correction (after Komsa and others, Phys. Rev. X 4, 031044), with r²SCAN+rVV10's static polarisabilities and the far atoms' potentials.", "lab_check_and_known_error": "This kind missed its lab check for levels, sites and ionisation energies, and passed it for the type of doping. The levels were measured by tunnelling in Mo and W dichalcogenides on substrates, while these sheets are free, and are themselves uncertain by 0.1 to 0.35 eV. With spin–orbit shifts added, HSE06's one-electron levels missed 21 measured depths by 0.30 eV on average (14% of the gap, against a mark of 10%), mostly by being shallower, and ordered 87% of clearly different pairs rightly. Its charge transition levels missed 12 by 0.29 eV (15%), the screened hybrid's by 0.27 (14%), and both ordered only 55% rightly. HSE06 had the measured type of doping in 24 of 26 cases, and the site, shape or spin in 10 of 14, some of them measured on thicker crystals, and two hosts' ionisation energies missed by 3% on average. Before doubtful measurements were set aside those were 25 of 29, 10 of 15 and, for three hosts, 6%. No formation energy was checked against a measurement. In r²SCAN+rVV10, and mostly in Mo and W dichalcogenides, a cell about twice as large moved formation energies and levels by 0.02 eV on average (under 1% of the mean energy or gap), though a shallow carrier's can move by 0.2. In that functional VASP repeated 49 formation energies to 0.02 eV on average (0.7% of their mean size), and 99 levels to under 0.01 eV (0.3% of the gap). In 59 cases from across this kind, a search with three times the starts found an HSE06 state that was over 0.1 eV lower (4% of a typical gap) at 10 of 195 charges, by up to 0.85 eV, though at none in a Mo or W dichalcogenide.", "definitions": "A defect counts as named while its guests stay near their sites and no other atom leaves its own by most of a bond. Other defects of the same atoms, such as swaps, weren't searched in full. Charge transition levels are thermodynamic, between the lowest shapes and spins found at each charge, and include the weakly screened energy of charging a sheet in vacuum. Of the band gaps, only the screened hybrid's and G₀W₀'s have that energy too, so a level just beyond another method's edge (a negative depth) can be inside a free sheet's gap. The screened hybrid's depths can be a few tenths of an eV too large, as its gap is mostly wider than G₀W₀'s and lacks spin–orbit coupling. A substrate or a dielectric would narrow the gap, and make donors and acceptors shallower. A carrier spreads over the cell if its mean weight on the outer half of the atoms is over 60% of that on all. A charge that is only such a carrier isn't counted, and a method that doesn't hold a charge has no value for its levels. A defect that is positive at mid-gap acts as a donor, and one that is negative as an acceptor, while a neutral one may still be a deep trap. There two charges are given where a level lies within 0.1 eV, and a neutral defect's spread carrier counts as given up. The screening length is 2π times the in-plane polarisability. One-electron levels are Kohn–Sham eigenvalues above that method's valence band, aligned by the far atoms with no charge correction. They're among the ten bands on either side of the last filled one, less those that spread over the cell. Without spin or spin–orbit coupling each holds two electrons. HSE06's solid reservoirs have r²SCAN+rVV10's cells, which are scaled to its own minimum unless they hold layers, chains or molecules. In a limit that is rich in one of the host's elements, the monolayer sets the other's, and no further compound is considered. A method in which the monolayer is unstable against its elements has no such limits. Heights count from the bent sheet, and nearest atoms are in Å from the defect's middle, with z along the normal. Moments are Hirshfeld's. A small v is a vacancy.", "notes": ["NH_Se(+1) is counted, in r²SCAN+rVV10 and the runs that start from it, with another shape. There: One N lies 1.25 Å inwards from a site of Se, with 1 H at 1.03 Å and 3 In at 2.17 and 2.25 (×2) Å. One H lies 2.28 Å inwards and 0.05 Å sideways from a site of Se, with 1 N at 1.03 Å.", "At the charge +2, HSE06 didn't hold a further hole at the defect.", "At the charge -1, r²SCAN+rVV10 didn't hold a further electron at the defect.", "At the charge -2, r²SCAN+rVV10 didn't hold a further electron at the defect.", "In the screened hybrid the charge +1 isn't listed as stable, since it's the lowest only at Fermi levels where the perfect sheet itself traps carriers, or within 0.05 eV of those."], "host_values": {"lattice_constants_Å": {"HSE06": [4.039], "r²SCAN+rVV10": [4.007], "rev-vdW-DF2": [4.049]}, "bonds_in_HSE06_Å": {"In–Se": [2.65], "In–In": [2.8]}, "band_gap_eV": {"HSE06": 2.27, "screened hybrid": 3.18, "r²SCAN+rVV10": 2.07, "rev-vdW-DF2": 1.46, "r²SCAN+rVV10 with spin–orbit coupling": 2.05, "G₀W₀ from r²SCAN, on HSE06's structure": 3.02}, "valence_band_from_the_vacuum_eV": {"HSE06": -6.43, "screened hybrid": -6.95, "r²SCAN+rVV10": -6.27, "rev-vdW-DF2": -6.16, "r²SCAN+rVV10 with spin–orbit coupling": -6.24}, "static_screening_length_in_r²SCAN+rVV10_Å": 40.1, "carriers_trapped_by_the_perfect_sheet": {"about": "In the same cells and methods, the sheet with no defect was searched for a pair of holes or of electrons that traps itself, from joined atoms and broken bonds, and in HSE06 for a single carrier, from a few distortions. A positive depth means that they are lower trapped than in the band, and a negative one that the state is metastable. No barrier to trapping was calculated, and none of this was checked against a measurement.", "states": [{"carriers": "a hole", "structure_in_HSE06": "No bond is made or broken. The largest moment is 0.09 μB, on Se.", "transition": "(+1/0)", "above_the_valence_band_eV": {"HSE06": -0.24, "screened hybrid": 0.2}}, {"carriers": "two holes", "structure_in_HSE06": "One In lies 1.09 Å outwards from a site of In, with 3 Se at 2.52 Å. One In lies 1.09 Å outwards from a site of In, with 3 Se at 2.52 Å. Those two sites are 2.80 Å apart, one above the other.", "transition": "(+2/0)", "above_the_valence_band_eV": {"HSE06": -0.41, "screened hybrid": -0.05, "r²SCAN+rVV10": -0.74}}]}, "formation_energy_eV_per_formula_unit": {"HSE06": -1.29, "r²SCAN+rVV10": -1.2, "rev-vdW-DF2": -0.89}}, "formation_energy_when_neutral_eV": {"from N₂ gas, H₂ gas and solid Se (P3_121)": {"HSE06": 1.0, "r²SCAN+rVV10": 0.68, "rev-vdW-DF2": 0.69}, "on the two limits": "They are lower bounds, since a guest's own compounds with the host's elements may form first, which can raise them by several eV.", "In-rich, with N from N₂ gas and H from H₂ gas": {"HSE06": -0.29, "r²SCAN+rVV10": -0.52, "rev-vdW-DF2": -0.2}, "Se-rich, with N from N₂ gas and H from H₂ gas": {"HSE06": 1.0, "r²SCAN+rVV10": 0.68, "rev-vdW-DF2": 0.69}}, "charge_with_the_Fermi_level_at_mid_gap": {"HSE06": "0", "screened hybrid": "0", "r²SCAN+rVV10": "0", "rev-vdW-DF2": "0"}, "charges_stable_within_the_gap": {"HSE06": [0], "screened hybrid": [0]}, "charge_transition_levels": [{"transition": "(+1/0)", "caution": "Some of these results are doubtful; see the notes after them.", "from_the_vacuum_eV": {"HSE06": -6.66, "screened hybrid": -6.73, "r²SCAN+rVV10": -7.25, "r²SCAN+rVV10 with spin–orbit coupling": -7.24}, "above_the_valence_band_eV": {"HSE06": -0.23, "screened hybrid": 0.21, "r²SCAN+rVV10": -0.98, "r²SCAN+rVV10 with spin–orbit coupling": -1.0}, "below_the_conduction_band_eV": {"HSE06": 2.5, "screened hybrid": 2.97, "r²SCAN+rVV10": 3.05, "r²SCAN+rVV10 with spin–orbit coupling": 3.05}, "notes_on_the_results": {"caution": ["In HSE06 and the screened hybrid the perfect sheet's own level for trapped holes is deeper than this one or within 0.2 eV of it, so in this step the defect holds them little better, if at all. At the charge +1, r²SCAN+rVV10 has another shape or spin than HSE06, and rev-vdW-DF2 starts from that. At the charge +1 the carrier is lower when spread over the cell in r²SCAN+rVV10, where a higher state that holds it is counted."]}}], "agreement_of_the_methods": "HSE06, r²SCAN+rVV10 and rev-vdW-DF2 agree on the sign of the formation energy from the elements, and span 0.32 eV, or 32% of the largest. HSE06, screened hybrid, r²SCAN+rVV10 and rev-vdW-DF2 agree on its charge at mid-gap. From the vacuum, the 3 functionals' (+1/0) levels span 0.59 eV, or 26% of HSE06's gap.", "states": [{"charge": 1, "method": "HSE06", "net_spin_μB": 1, "structure": "One N lies 0.60 Å inwards from a site of Se, with 1 H at 1.02 Å and 3 In at 2.19 and 2.21 (×2) Å. One H lies 0.42 Å outwards from a site of Se, with 1 N at 1.02 Å.", "largest_moments_μB": ["Se 0.10", "Se 0.09", "In 0.09", "In 0.09", "Se 0.09", "Se 0.09", "Se 0.09"], "Bader_charges_e": ["N -1.39", "H +0.37"], "one_electron_levels_in_the_gap_eV": {"HSE06": ["0.28: down, empty, 64% on Se, 36% on In"], "r²SCAN+rVV10 with spin–orbit coupling": ["0.17: empty"]}, "charge_correction_eV": 0.69, "nearest_atoms": ["N 0.00 0.00 1.96", "H 0.00 0.00 2.98", "In 1.83 1.00 1.28", "In -1.82 1.06 1.28", "In 0.00 -2.11 1.28", "Se 1.95 3.40 2.47", "Se 3.92 0.01 2.58", "Se -1.96 3.40 2.58", "Se -1.95 -3.38 2.57", "Se -3.90 0.02 2.57", "Se 1.96 -3.38 2.57"], "next_states_found": [{"higher_by_eV": {"HSE06": 0.58}, "net_spin_μB": 1, "structure": "One N lies 1.23 Å inwards from a site of Se, with 1 H at 1.03 Å and 3 In at 2.16 and 2.27 (×2) Å. One H lies 2.26 Å inwards from a site of Se, with 1 N at 1.03 Å."}]}, {"charge": 0, "method": "HSE06", "net_spin_μB": 0, "structure": "One N lies 0.61 Å inwards from a site of Se, with 1 H at 1.02 Å and 3 In at 2.21 Å. One H lies 0.41 Å outwards from a site of Se, with 1 N at 1.02 Å.", "Bader_charges_e": ["N -1.39", "H +0.36"], "one_electron_levels_in_the_gap_eV": {"HSE06": [], "r²SCAN+rVV10 with spin–orbit coupling": []}, "nearest_atoms": ["N 0.00 0.00 1.95", "H 0.00 0.00 2.97", "In 0.00 -2.10 1.27", "In -1.82 1.05 1.28", "In 1.82 1.05 1.27", "Se -1.96 3.38 2.57", "Se 1.95 -3.39 2.57", "Se 3.91 0.01 2.57", "Se 1.96 3.38 2.57", "Se -3.91 0.00 2.57", "Se -1.95 -3.39 2.57"]}], "lowest_neutral_shapes_of_the_search": [{"method": "r²SCAN+rVV10, roughly, in the small cell", "above_the_lowest_eV": 0.0, "net_spin_μB": 0, "structure": "One N lies 0.59 Å inwards from a site of Se, with 1 H at 1.02 Å and 3 In at 2.22 Å. One H lies 0.44 Å outwards from a site of Se, with 1 N at 1.02 Å."}, {"method": "r²SCAN+rVV10, roughly, in the small cell", "above_the_lowest_eV": 0.74, "net_spin_μB": 0, "structure": "One N lies 1.13 Å inwards from a site of Se, with 1 H at 1.03 Å and 3 In at 2.24 Å. One H lies 2.16 Å inwards from a site of Se, with 1 N at 1.03 Å."}], "run_times": ["r²SCAN+rVV10 single point in our DFT code (36 atoms): 12 s on 4 vCPUs (AMD EPYC).", "r²SCAN+rVV10 rough relaxations of the search, up to eight in turn, in our DFT code, 14 runs (37 atoms): 117 to 1,055 s each on 4 vCPUs (AMD EPYC, Intel Xeon).", "relaxations with a learned potential, and not DFT (37 atoms): 7 s on one shared H100.", "relaxations with the learned potential PET-MAD, and not DFT (37 atoms): 67 s on 16 vCPUs (Intel Xeon).", "r²SCAN+rVV10 single point in our DFT code, 3 runs (144 to 145 atoms): 93 to 107 s each on 16 vCPUs (AMD EPYC).", "r²SCAN+rVV10 relaxation in our DFT code, 8 runs (145 atoms): 168 to 443 s each on 16 vCPUs (AMD EPYC, Intel Xeon).", "r²SCAN+rVV10 relaxation in our DFT code, in which at least one calculation stopped for want of memory, 5 runs (145 atoms): 96 to 268 s each on 16 vCPUs (AMD EPYC, Intel Xeon).", "r²SCAN+rVV10 relaxation in our DFT code, 5 runs (145 atoms): 124 to 247 s each on 60 vCPUs (AMD EPYC).", "HSE06 single point in our DFT code (144 atoms): 19 s on one H100.", "HSE06 relaxation in our DFT code, 4 runs (145 atoms): 18 to 63 s each on one H200.", "HSE06 relaxation in our DFT code (145 atoms): 2,976 s on 16 vCPUs (Intel Xeon).", "HSE06 search for a lower electronic state in our DFT code, 2 runs (145 atoms): 64 to 76 s each on one H200.", "r²SCAN+rVV10 search for a lower electronic state in our DFT code, in which at least one calculation stopped for want of memory, 2 runs (145 atoms): 147 to 337 s each on 16 vCPUs (Intel Xeon).", "r²SCAN+rVV10 search for a lower electronic state in our DFT code, 2 runs (145 atoms): 17 to 20 s each on one H200.", "screened hybrid single point in our DFT code (144 atoms): 60 s on one H200.", "screened hybrid single point with a search for a lower electronic state in our DFT code, 2 runs (145 atoms): 89 to 226 s each on one H200.", "rev-vdW-DF2 single point in our DFT code (144 atoms): 96 s on 16 vCPUs (AMD EPYC).", "rev-vdW-DF2 relaxation with a search for a lower electronic state in our DFT code, 2 runs (145 atoms): 386 to 974 s each on 16 vCPUs (Intel Xeon).", "r²SCAN+rVV10 spin–orbit single point in our DFT code (144 atoms): 19 s on one H200.", "r²SCAN+rVV10 spin–orbit single point with a search for a lower electronic state in our DFT code, 2 runs (145 atoms): 19 to 60 s each on one H200.", "r²SCAN+rVV10 single point in our DFT code, in which at least one calculation stopped for want of memory (145 atoms): 271 s on 16 vCPUs (Intel Xeon).", "r²SCAN+rVV10 single point in our DFT code (145 atoms): 13 s on one H200."]}